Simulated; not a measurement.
{"formula": "Pr2O3", "space_group": "P-3m1", "property": "effective masses", "method": {"name": "r²SCAN without spin–orbit coupling or phonons, as the bare bands' conductivity masses, averaged over each edge's carriers at 300 K", "program": "Our DFT code and BoltzTraP2 26.3.1", "known_error": "We have no test with 4f electrons in the core, and in our tests against HSE06 with spin–orbit coupling, r²SCAN's mean masses were 8% off for the electrons of 12 semiconductors and 13% off for the holes of nine, which were mostly too light."}, "notes": ["A carrier's mass is the harmonic mean over directions.", "The distance to the next band is the least at one k-point, among the states within 0.1 eV of the edge.", "Real 4f levels, which are left out, can lie within the gap, and then take the place of a band edge.", "The remaining notes are on the crystal's structure and ground state.", "Pr is calculated as trivalent, with its 4f electrons held in the core, so their moment and levels are left out. Its PAW file is pslibrary's, regenerated with an added f projector that was set by agreement with VASP.", "Pr's filled 4f level can really lie above the anions' bands, and narrow the gap greatly.", "The gap in r²SCAN is usually too narrow, unless a real 4f level lies inside it."], "values": {"electron_mass_mₑ": 0.82, "electron_masses_by_direction_mₑ": {"in the ab plane": 0.76, "along c": 0.97}, "electron_density_of_states_mass_mₑ": 1.3, "effective_density_of_conduction_states_at_300_K_per_cm3": 3.6e+19, "conduction_bottom_at": "K", "distance_to_the_next_conduction_band_eV": 1.46, "hole_mass_mₑ": 2.1, "hole_masses_by_direction_mₑ": {"in the ab plane": 2.9, "along c": 1.4}, "hole_density_of_states_mass_mₑ": 2.8, "effective_density_of_valence_states_at_300_K_per_cm3": 1.2e+20, "valence_top_at": "Γ", "distance_to_the_next_valence_band_eV": 0.18}, "structure": {"cell": {"a": 3.895, "c": 6.086}, "sites": [["Pr", "2d", "1/3", "2/3", 0.2476], ["O", "1a", 0, 0, 0], ["O", "2d", "1/3", "2/3", 0.6453]], "relaxed_in": "r²SCAN", "starting_structure": "a calculated one from the Materials Project"}, "ground_state": {"method": "r²SCAN", "program": "our DFT code", "energy_above_hull_meV_per_atom": 0, "magnetic_order_without_4f_moments": "none"}, "run_times": {"this_property": ["Our DFT code, r²SCAN single point with band energies, 5 runs (5 atoms, 144 k-points): from 6 s (bands at 82 k-points) to 8 s (bands at 320 k-points) on 4 vCPUs (AMD EPYC), summing to 35 s.", "BoltzTraP2, band interpolation and Boltzmann transport (5 atoms, 4 bands, 432 irreducible k-points): 13 s on 4 vCPUs (AMD EPYC).", "Together these used 3.2 vCPU-minutes."]}}